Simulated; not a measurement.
{"reaction": "Si(NMe2)3(NEt2) → SiH(NMe2)3 + EtN=CHMe", "what": "β-Hydride elimination from NEt2 in (diethylamino)tris(dimethylamino)silane, in the gas", "ligands": {"NMe2": "dimethylamido", "NEt2": "diethylamido"}, "about": "Each species is calculated as one uncharged molecule in vacuum, in its lowest form found, whatever its form in a real solid, liquid or vapour. Molecules are chosen to fill series, and some have never been made.", "series": ["β-Hydride elimination from NEt2 in M(NMe2)3(NEt2), in the gas", "β-Hydride elimination from X in Si(NMe2)3X, in the gas", "β-Hydride elimination from NEt2 in Si(NEt2)Z3, in the gas"], "method": {"program": "The DFT code, in Gaussian basis sets, with all electrons and scalar relativity (X2C).", "structures": "Shapes, conformers and spins were searched with the learned potential OrbMol-v2. The lowest few of each spin were then relaxed in PBE0-D3(BJ), which also gave the harmonic vibrations. That used x2c-TZVPPall on C and H, and the energies' basis on other atoms.", "energies": "Single points on those structures, each with a search for lower electronic states, in x2c-TZVPPall (quadruple zeta from K on) with added diffuse functions, and with no counterpoise correction. Open shells are unrestricted, and so is a singlet where that lowers it. Each species has the spin that is lowest in ωB97M-V, which is the main method. ωB97M(2) is a double hybrid.", "CCSD(T)": "On restricted Hartree–Fock orbitals, in x2c-TZVPPall, plus MP2's change on going to x2c-QZVPPall with added diffuse functions. Hf to Hg instead have cc-pwCVTZ-PP and cc-pwCVQZ-PP, with core potentials. The valence is correlated, with any shells just under it, and the rest is frozen. It isn't extrapolated to a complete basis.", "thermal_terms": "An ideal gas at 1 bar, of rigid rotors with PBE0-D3(BJ)'s unscaled harmonic vibrations. The entropy of modes under about 100 cm⁻¹ is damped by Grimme's formula. Only one conformer counts, so entropies and free energies of floppy molecules are rough. All the methods share these terms, and the spin–orbit shift.", "charges_and_bond_orders": "Intrinsic charges and spin populations come from the DFT code's own form of intrinsic atomic orbitals, and bond orders are Wiberg–Mayer indices in similar orbitals.", "spin_orbit_coupling": "Only degenerate radicals' first-order lowering is counted, from their PBE0 orbitals, or for a free atom from the DFT code's built-in PBE atom."}, "check_against_measurements": "This kind of step is unchecked, as the check had no such case. On 16 measured enthalpies of reductive elimination (of H2, CH4, SiH4 or a halogen, mostly from groups 13 and 14), ωB97M-V is off by a mean of 11 kJ/mol (3.7%), and passes the marks that were set beforehand.", "check_of_the_search": "Of 139 random reactions that were searched again, with 2.5 times the effort and other random starts, 0 of 263 species and 2 of 32 saddles came out over 4 kJ/mol lower. The largest fall in a barrier was 41 kJ/mol (13%). The reaction enthalpies moved by a mean of 0.1 kJ/mol (0.04%). That leaves out 1 whose repeat hadn't ended.", "products_less_reactants": {"enthalpy_at_298_K_kJ_per_mol": {"ωB97M-V": 146.9, "PBE0-D3(BJ)": 148.0, "r²SCAN-D4": 139.7, "ωB97M(2)": 142.4, "CCSD(T)": 142.1}, "agreement": "The 5 values agree on its sign. They span 8 kJ/mol, or 6% of ωB97M-V's.", "its_parts_kJ_per_mol": {"ωB97M-V electronic energy": 163.5, "spin–orbit shift": 0.0, "PBE0-D3(BJ) zero-point energy": -18.2, "heating to 298 K": 1.6}, "PBE0-D3(BJ)_entropy_at_298_K_J_per_mol_K": 204, "ωB97M-V_Gibbs_energy_at_1_bar_kJ_per_mol": {"298 K": 86, "500 K": 43, "700 K": 1}, "D3(BJ)_dispersion's_part_of_PBE0's_value_kJ_per_mol": 34.6}, "barrier": {"path": "One step, in the reactant's spin, in which a hydrogen moves from the ligand's β carbon to the centre, through a four-membered ring. No other mechanism was searched, and one may be faster.", "search": "It's the lowest found in 48 tries with the learned potential OrbMol-v2, refined in PBE0-D3(BJ). It was followed downhill to both sides in PBE0-D3(BJ) too.", "check_against_measurements": "This reaction counts as unchecked, as the check had too few cases like it. A check on 9 measured activation energies (of β-hydride elimination from alkyls of B, Al and Ga, and of the decay of SiH4, Si2H6 and GeH4) missed its marks, as only 5 gave a saddle in PBE0. With ωB97M-V added for such saddles, 9 of the same cases give one, and ωB97M-V is off by a mean of 10 kJ/mol (6.3%), and most on Si2H6, whose saddle lies under its products. Its changes between like molecules are 83% off, and too few are clear for a verdict.", "from_the_separate_reactants_to_the_saddle_without_tunnelling": {"enthalpy_at_298_K_kJ_per_mol": {"ωB97M-V": 310.1, "PBE0-D3(BJ)": 299.4, "r²SCAN-D4": 286.5, "ωB97M(2)": 309.1, "CCSD(T)": 309.9}, "agreement": "The 5 values agree on its sign. They span 24 kJ/mol, or 8% of ωB97M-V's.", "its_parts_kJ_per_mol": {"ωB97M-V electronic energy": 325.9, "spin–orbit shift": 0.0, "PBE0-D3(BJ) zero-point energy": -13.5, "heating to 298 K": -2.3}, "PBE0-D3(BJ)_entropy_at_298_K_J_per_mol_K": -16, "ωB97M-V_Gibbs_energy_at_1_bar_kJ_per_mol": {"298 K": 315, "500 K": 317, "700 K": 319}, "D3(BJ)_dispersion's_part_of_PBE0's_value_kJ_per_mol": 0.3}, "saddle_in_PBE0-D3(BJ)": {"imaginary_wavenumber_cm⁻¹": 531, "breaking": [{"bond": "C–H", "length_Å": 1.916, "order": 0.17}, {"bond": "Si–N", "length_Å": 1.916, "order": 0.48}], "forming": [{"bond": "Si–H", "length_Å": 1.669, "order": 0.48}], "moving_hydrogen's_intrinsic_charge_e": -0.29, "centre's_intrinsic_charge_e": 1.32, "atoms_Å": "Si 0.000 0.000 0.000; C 0.976 -2.643 -0.317; N -0.132 -1.725 -0.256; C -1.377 -2.456 -0.303; H 1.921 -2.101 -0.305; H 0.935 -3.256 -1.229; H 0.971 -3.340 0.533; H -2.228 -1.783 -0.297; H -1.433 -3.069 -1.213; H -1.475 -3.140 0.551; C 1.765 0.476 2.109; N 0.542 0.829 1.437; C 0.006 2.066 1.939; H 1.604 0.431 3.194; H 2.569 1.206 1.929; H 2.123 -0.496 1.774; H -0.210 1.998 3.015; H -0.918 2.321 1.426; H 0.717 2.897 1.809; C -2.610 0.650 -0.959; N -1.716 0.438 0.141; C -2.439 0.219 1.365; H -3.323 -0.181 -1.094; H -3.219 1.556 -0.814; H -2.061 0.756 -1.894; H -3.041 1.097 1.642; H -3.139 -0.630 1.291; H -1.753 0.010 2.186; C 2.510 1.254 -2.566; C 1.326 0.554 -2.016; N 0.239 1.106 -1.547; C 0.061 2.544 -1.481; C -0.242 3.164 -2.833; H 2.621 2.267 -2.184; H 2.428 1.298 -3.656; H 3.405 0.676 -2.333; H 1.273 -0.512 -2.210; H 1.626 -0.231 -0.294; H -0.775 2.716 -0.804; H 0.934 3.025 -1.025; H -1.129 2.704 -3.272; H 0.584 3.040 -3.534; H -0.431 4.233 -2.724"}}, "rates": {"method": "Transition-state theory for this one path, with no tunnelling or recrossing. It's capped where the step or its reverse would outrun the collisions of hard spheres 5 Å across. It's the forward rate alone, in the high-pressure limit, so a small molecule at a reactor's pressure can be far slower, and a surface far faster. The rates aren't checked against measurements, and an error of 10 kJ/mol changes one 8-fold at 300 °C. The methods share their entropies, whose error can be tenfold too, and isn't in the spread.", "200 °C": {"log10_of_the_rate_per_s": {"ωB97M-V": -22.0, "PBE0-D3(BJ)": -20.8, "r²SCAN-D4": -19.4, "ωB97M(2)": -21.9, "CCSD(T)": -22.0}, "spread_across_methods_in_powers_of_ten": 2.6, "in_ωB97M-V": {"set_by": "the saddle", "ΔH_kJ_per_mol": 310, "log10_of_the_prefactor_of_exp(−ΔH/RT)_per_s": 12.2}}, "300 °C": {"log10_of_the_rate_per_s": {"ωB97M-V": -15.9, "PBE0-D3(BJ)": -14.9, "r²SCAN-D4": -13.8, "ωB97M(2)": -15.8, "CCSD(T)": -15.9}, "spread_across_methods_in_powers_of_ten": 2.2, "in_ωB97M-V": {"set_by": "the saddle", "ΔH_kJ_per_mol": 309, "log10_of_the_prefactor_of_exp(−ΔH/RT)_per_s": 12.3}}, "400 °C": {"log10_of_the_rate_per_s": {"ωB97M-V": -11.6, "PBE0-D3(BJ)": -10.8, "r²SCAN-D4": -9.8, "ωB97M(2)": -11.5, "CCSD(T)": -11.6}, "spread_across_methods_in_powers_of_ten": 1.8, "in_ωB97M-V": {"set_by": "the saddle", "ΔH_kJ_per_mol": 309, "log10_of_the_prefactor_of_exp(−ΔH/RT)_per_s": 12.4}}}, "species": [{"species": "Si(NMe2)3(NEt2)", "name": "(diethylamino)tris(dimethylamino)silane", "formula": "C10H28N4Si", "spin": "singlet", "starts_relaxed": {"by the learned potential": 56, "by DFT, until clearly higher": 2}, "in_PBE0-D3(BJ)": {"bonds_to_the_centre": [{"ligand": "NMe2", "count": 3, "distances_Å": {"Si–N": 1.722}, "bond_order": 0.81, "relaxed_force_constant_N_per_m": 410, "ligand's_intrinsic_charge_e": -0.37}, {"ligand": "NEt2", "count": 1, "distances_Å": {"Si–N": 1.725}, "bond_order": 0.82, "relaxed_force_constant_N_per_m": 406, "ligand's_intrinsic_charge_e": -0.37}], "angles_degrees": {"N–Si–N": [104, 105, 111, 112]}, "centre's_charge_e": {"intrinsic": 1.48, "Bader": 3.15}, "dipole_moment_D": 0.12, "highest_filled_level_eV": -5.83, "orbital_gap_eV": 5.58, "zero_point_energy_kJ_per_mol": 1022.6, "entropy_at_298_K_J_per_mol_K": 619, "strongest_harmonic_infrared_bands_[cm⁻¹,km/mol]": [[1023, 373], [1250, 145], [1328, 132], [2971, 602], [3006, 306]], "atoms_Å": "Si 0.000 0.000 0.000; C 1.012 -2.079 -1.532; N -0.016 -1.595 -0.648; C -0.863 -2.646 -0.148; H 1.595 -1.252 -1.936; H 0.577 -2.624 -2.380; H 1.706 -2.767 -1.026; H -1.603 -2.242 0.542; H -1.398 -3.148 -0.966; H -0.292 -3.421 0.384; C 1.172 -1.059 2.279; N 0.940 0.085 1.438; C 1.377 1.319 2.034; H 0.599 -1.011 3.216; H 2.234 -1.136 2.551; H 0.895 -1.977 1.762; H 0.901 1.496 3.010; H 1.134 2.161 1.386; H 2.463 1.321 2.201; C -2.713 0.044 -0.636; N -1.658 0.357 0.293; C -2.084 1.230 1.355; H -3.541 -0.475 -0.134; H -3.135 0.945 -1.105; H -2.342 -0.604 -1.430; H -2.389 2.221 0.986; H -2.943 0.804 1.889; H -1.282 1.372 2.078; C 2.690 2.668 -1.181; C 2.152 1.246 -1.249; N 0.716 1.141 -1.077; C -0.088 1.754 -2.117; C -0.103 0.994 -3.437; H 2.414 3.147 -0.240; H 2.317 3.288 -1.997; H 3.780 2.659 -1.252; H 2.473 0.800 -2.202; H 2.623 0.650 -0.464; H -1.109 1.847 -1.744; H 0.257 2.779 -2.292; H -0.505 -0.011 -3.297; H 0.900 0.897 -3.858; H -0.721 1.511 -4.174"}}, {"species": "SiH(NMe2)3", "name": "tris(dimethylamino)silane (3DMAS)", "formula": "C6H19N3Si", "spin": "singlet", "starts_relaxed": {"by the learned potential": 32, "by DFT, until clearly higher": 3}, "in_PBE0-D3(BJ)": {"bonds_to_the_centre": [{"ligand": "H", "count": 1, "distances_Å": {"Si–H": 1.49}, "bond_order": 0.85, "relaxed_force_constant_N_per_m": 272, "ligand's_intrinsic_charge_e": -0.19}, {"ligand": "NMe2", "count": 3, "distances_Å": {"Si–N": 1.72}, "bond_order": 0.83, "relaxed_force_constant_N_per_m": 409, "ligand's_intrinsic_charge_e": -0.37}], "angles_degrees": {"H–Si–N": [104, 118], "N–Si–N": [106, 120]}, "centre's_charge_e": {"intrinsic": 1.27, "Bader": 3.05}, "dipole_moment_D": 0.65, "highest_filled_level_eV": -5.84, "orbital_gap_eV": 5.58, "zero_point_energy_kJ_per_mol": 676.4, "entropy_at_298_K_J_per_mol_K": 493, "strongest_harmonic_infrared_bands_[cm⁻¹,km/mol]": [[1024, 388], [1248, 169], [1331, 208], [2979, 543], [3016, 316]], "atoms_Å": "Si 0.000 0.000 0.000; H -1.024 0.821 -0.705; C -0.105 -2.627 0.868; N -0.744 -1.541 0.170; C -1.816 -1.969 -0.690; H -0.821 -3.164 1.503; H 0.692 -2.250 1.511; H 0.335 -3.361 0.178; H -1.476 -2.673 -1.464; H -2.604 -2.472 -0.115; H -2.267 -1.111 -1.192; C 1.424 1.523 1.830; N 0.462 0.478 1.583; C -0.320 0.158 2.751; H 0.942 2.440 2.196; H 2.155 1.215 2.589; H 1.965 1.768 0.916; H -1.063 -0.602 2.516; H -0.846 1.041 3.141; H 0.318 -0.223 3.560; C 1.340 0.556 -2.359; N 1.406 0.160 -0.977; C 2.662 -0.445 -0.613; H 2.116 1.296 -2.594; H 1.482 -0.294 -3.043; H 0.372 1.007 -2.580; H 2.868 -1.353 -1.198; H 3.498 0.248 -0.779; H 2.662 -0.717 0.443"}}, {"species": "EtN=CHMe", "name": "N-ethylethanimine", "formula": "C4H9N", "smiles": "CC=NCC", "spin": "singlet"}], "run_times": ["search over shapes, conformers and spins, with the learned potential OrbMol-v2, 3 runs (14 to 43 atoms): 39 to 670 s each on 4 vCPUs (AMD EPYC).", "PBE0-D3(BJ) relaxations and vibrations, in the DFT code, 2 runs (29 to 43 atoms): 75 to 423 s each on 16 vCPUs (AMD EPYC).", "single points in four functionals, with PBE0's charges and bond orders, in the DFT code, 3 runs (29 to 43 atoms): 69 to 304 s each on 16 vCPUs (AMD EPYC).", "PBE0-D3(BJ) relaxations and vibrations, in the DFT code (14 atoms): 23 s on 4 vCPUs (AMD EPYC).", "single points in four functionals, with PBE0's charges and bond orders, in the DFT code (14 atoms): 47 s on 4 vCPUs (AMD EPYC).", "CCSD(T) in a triple-zeta basis, and MP2 in a quadruple-zeta one, in the DFT code, 3 runs (29 to 43 atoms): 32 to 128 s each on one H200.", "CCSD(T) in a triple-zeta basis, and MP2 in a quadruple-zeta one, in the DFT code (14 atoms): 19 s on 16 vCPUs (AMD EPYC).", "search for the saddle point, with the learned potential OrbMol-v2 (43 atoms): 1,725 s on 4 vCPUs (AMD EPYC).", "PBE0-D3(BJ) saddle search and vibrations, in the DFT code (43 atoms): 1,287 s on 16 vCPUs (AMD EPYC)."]}